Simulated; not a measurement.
{"formula": "SrZrGeO5", "space_group": "C2/c", "property": "Seebeck coefficient against doping and temperature", "of": {"carriers": "holes"}, "method": {"name": "Boltzmann equation at a constant relaxation time, on HSE06's bands with spin–orbit coupling, as our own script fitted them to its levels and r²SCAN's", "program": "The DFT code and BoltzTraP2 26.3.1", "known_error": "In our only tests with gaps over 1 eV in r²SCAN, on three oxides and TiCoSb, whose gaps reach 2.2 eV, it fell short of all 14 measured coefficients, typically by a third."}, "notes": ["BoltzTraP2 interpolated the bands from 382 k-points that symmetry leaves distinct, and misses further points near the edges by about 1 meV.", "Each mass is that of one parabolic band with as many holes and the same conductivity or Seebeck coefficient.", "While one sign of carrier conducts, the coefficient depends on how the relaxation time changes with energy, and not on its length. The second set of values has scattering in proportion to the density of states, which in doped crystals missed measurements by more, nearly always falling short, and sometimes had the wrong sign.", "Doping only moves the Fermi level in the static crystal's bands, which is crude at 10²¹ per cm³. Phonon drag and polarons are left out, and whether the crystal can be so doped or so heated isn't calculated.", "The remaining notes are on the crystal's structure and ground state.", "The gap in r²SCAN is typically 20 to 30% too narrow, by our tests."], "caution": "Some of these results are doubtful; see the notes after them.", "values": {"net_doping_per_cm3": [1e+18, 1e+19, 1e+20, 1e+21], "seebeck_coefficient_microvolt_per_K": {"300 K": [694, 496, 299, 104], "600 K": [752, 554, 355, 158], "900 K": [788, 590, 391, 194]}, "seebeck_coefficient_with_scattering_by_density_of_states_microvolt_per_K": {"300 K": [652, 454, 263, 88], "600 K": [720, 521, 323, 123], "900 K": [754, 556, 357, 157]}, "seebeck_coefficient_by_axis_microvolt_per_K": {"best conducting": {"300 K": [693, 495, 298, 100], "600 K": [745, 546, 348, 148], "900 K": [778, 579, 381, 181]}, "second": {"300 K": [659, 462, 270, 294], "600 K": [897, 699, 500, 289], "900 K": [891, 693, 494, 288]}, "third": {"300 K": [811, 614, 429, 170], "600 K": [838, 640, 444, 265], "900 K": [890, 692, 494, 298]}}, "conductivity_over_relaxation_time_1e18_per_ohm_m_s": {"300 K": [0.024, 0.24, 2.4, 21], "600 K": [0.017, 0.17, 1.7, 15], "900 K": [0.012, 0.12, 1.2, 10]}, "conductivity_over_relaxation_time_by_axis_1e18_per_ohm_m_s": {"best conducting": {"300 K": [0.071, 0.7, 7.0, 61], "600 K": [0.049, 0.49, 4.8, 41], "900 K": [0.032, 0.32, 3.2, 28]}, "second": {"300 K": [0.0009, 0.009, 0.083, 1.1], "600 K": [0.002, 0.02, 0.2, 2.4], "900 K": [0.0024, 0.024, 0.24, 2.6]}, "third": {"300 K": [0.00078, 0.0078, 0.078, 0.56], "600 K": [0.00083, 0.0083, 0.083, 0.85], "900 K": [0.0009, 0.009, 0.09, 0.93]}}, "fermi_level_below_the_valence_band_top_eV": {"300 K": [-0.15, -0.09, -0.03, 0.06], "600 K": [-0.35, -0.23, -0.11, 0.02], "900 K": [-0.58, -0.4, -0.22, -0.03]}, "conductivity_mass_in_electron_masses": {"300 K": [1.2, 1.2, 1.2, 1.4], "600 K": [1.6, 1.6, 1.7, 1.9], "900 K": [2.4, 2.4, 2.4, 2.7]}, "seebeck_mass_in_electron_masses": {"300 K": [4.7, 4.7, 4.7, 3.8], "600 K": [3.7, 3.7, 3.7, 3.3], "900 K": [3.3, 3.3, 3.2, 3.0]}, "highest_power_factor_over_relaxation_time_1e10_W_per_m_K2_s": {"300 K": 30, "600 K": 39, "900 K": 39}, "doping_at_that_power_factor_per_cm3": {"300 K": 4e+20, "600 K": 7e+20, "900 K": 1e+21}, "seebeck_coefficient_at_that_power_factor_microvolt_per_K": {"300 K": 179, "600 K": 190, "900 K": 194}, "gap_of_these_bands_eV": 5.49}, "structure": {"cell": {"a": 6.985, "b": 9.364, "c": 7.526, "beta": 113.27}, "sites": [["Sr", "4e", 0, 0.3311, 0.25], ["Zr", "4a", 0, 0, 0], ["Ge", "4e", 0, 0.6822, 0.25], ["O", "4e", 0, 0.0754, 0.25], ["O", "8f", 0.1017, 0.2104, 0.6155], ["O", "8f", 0.184, 0.4344, 0.9128]], "relaxed_in": "r²SCAN", "starting_structure": "a calculated one from the Alexandria database"}, "ground_state": {"method": "r²SCAN", "program": "dft", "energy_above_hull_meV_per_atom": 0, "magnetic_order": "none"}, "notes_on_the_results": {"notes": ["The bands are r²SCAN's, corrected by a fit to HSE06's own levels at 40 k-points. Near the edges the fit misses a point that is left out of it by about 4 meV, on average.", "The bands have a gap of 5.49 eV, against a gap of 4.35 eV in r²SCAN with spin–orbit coupling.", "Within 0.3 eV of their top, the valence bands have maxima at Γ (one valley) and at a point near k = (0.29, 0.01, −0.08) (2 valleys, 0.13 eV lower). Here k is in the reciprocal axes of the conventional cell. Valleys with a barrier of under 15 meV between them count as one.", "The values without an axis are for grains of all orientations side by side. In so low a symmetry the axes are the conductivity's principal ones, which are found anew at each doping and temperature. It can conduct under 5% as well along the second and along the third as it does at best, so the coefficient there is of little use.", "The highest power factor is sought among the dopings of 10¹⁷ to 10²¹ per cm³ that give the coefficient the carriers' own sign, and leave the Fermi level within 0.5 eV of the gap. At 900 K it is still rising at one of those limits."]}, "run_times": {"this_property": ["r²SCAN+SOC single point with band energies, 7 runs (16 atoms, 45 k-points): from 15 s (bands at 10 k-points) to 39 s (bands at 95 k-points) on 16 vCPUs (AMD EPYC), summing to 3.2 min.", "Gaussian-process model of a hybrid's correction to the bands, 3 runs: 2 to 4 s each on 4 vCPUs (AMD EPYC), summing to 8 s.", "HSE06+SOC single point with band energies, 3 runs (16 atoms, 3×3×3 k-mesh, light settings): from 99 s to 1.9 min (both of those: bands at 9 k-points) on 16 vCPUs (AMD EPYC), summing to 5.5 min.", "BoltzTraP2, band interpolation and Boltzmann transport (16 atoms, 14 bands, 382 irreducible k-points): 6 s on 4 vCPUs (AMD EPYC).", "BoltzTraP2, band interpolation and search for valleys (16 atoms, 14 bands, 382 irreducible k-points): 6 s on 4 vCPUs (AMD EPYC).", "Together these used 2.4 vCPU-hours."]}}